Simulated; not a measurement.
{"formula": "Y2O2Te", "space_group": "I4/mmm", "property": "infrared spectrum", "method": {"name": "r²SCAN, from the harmonic vibrations at Γ and the Born charges", "program": "dft", "known_error": "In our tests of r²SCAN on 200 measured infrared and Raman lines of 41 crystals, half of the frequencies were within 1.6% and nine in ten within 7%, soft ones worst, but no intensity was compared with a measurement."}, "notes": ["By symmetry, the optical modes are A1g + B1g + 2Eg, seen in Raman spectra alone; and 2A2u + 2Eu, seen in infrared spectra alone.", "Only a few kinds of bond are examined in naming a mode's motion, so it may also stretch others.", "The lines are at their harmonic, transverse frequencies. Stability away from Γ wasn't calculated. Intensities are areas, averaged over directions and for a mole of the formula as it's written. A relative one has the largest as 100, and is null where symmetry forbids the line. Brackets give the direction of the field that is absorbed. Only the main shares of the kinetic energy are given.", "The values leave out spin–orbit coupling.", "The remaining notes are on the crystal's structure and ground state.", "The gap in r²SCAN is typically 20 to 30% too narrow, by our tests."], "structure": {"cell": {"a": 3.924, "c": 12.464}, "sites": [["Y", "4e", 0, 0, 0.3367], ["O", "4d", 0, 0.5, 0.25], ["Te", "2a", 0, 0, 0]], "relaxed_in": "r²SCAN", "starting_structure": "a calculated one from the Materials Project"}, "values": {"infrared_active_lines": 4, "strongest_line_cm-1": 370, "its_intensity_km_per_mol": 2786, "total_intensity_km_per_mol": 4384, "highest_polar_longitudinal_frequency_cm-1": 566, "lines": [{"frequency_cm-1": 66, "symmetry": "Eu (⊥ c)", "relative_intensity": 9, "raman_active": false, "kinetic_energy": "Te 62%, Y 34%"}, {"frequency_cm-1": 114, "symmetry": "A2u (∥ c)", "relative_intensity": 5, "raman_active": false, "kinetic_energy": "Te 61%, Y 38%"}, {"frequency_cm-1": 162, "symmetry": "Eg", "relative_intensity": null, "raman_active": true, "kinetic_energy": "Y 99%"}, {"frequency_cm-1": 249, "symmetry": "A1g", "relative_intensity": null, "raman_active": true, "kinetic_energy": "Y 100%"}, {"frequency_cm-1": 354, "symmetry": "B1g", "relative_intensity": null, "raman_active": true, "kinetic_energy": "O 100%"}, {"frequency_cm-1": 370, "symmetry": "Eu (⊥ c)", "relative_intensity": 100, "raman_active": false, "kinetic_energy": "O 86%", "motion": "stretches Y–O"}, {"frequency_cm-1": 442, "symmetry": "A2u (∥ c)", "relative_intensity": 43, "raman_active": false, "kinetic_energy": "O 89%", "motion": "stretches Y–O"}, {"frequency_cm-1": 516, "symmetry": "Eg", "relative_intensity": null, "raman_active": true, "kinetic_energy": "O 99%", "motion": "stretches Y–O"}]}, "ground_state": {"method": "r²SCAN", "program": "dft", "energy_above_hull_meV_per_atom": 0, "magnetic_order": "none"}, "notes_on_the_results": {"notes": ["The Born charges, as means over directions and each element's atoms, are 4.15 for Y, −2.91 for O and −2.48 for Te. A line's dipole needn't follow from the mean Born charges, since their principal values run from −2.82 to −1.82 for Te."]}, "run_times": {"this_property": ["r²SCAN DFPT Γ-point phonons, permittivity and Born charges with their ground state (5 atoms, 147 k-points, further k-points of its own for the field's response): 34 s on 4 vCPUs (AMD EPYC)."]}}